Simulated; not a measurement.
{"formula": "Rb2ScNp3O12", "space_group": "R-3m", "property": "relaxed structure and formation energy", "method": {"name": "r²SCAN", "program": "dft", "known_error": "On compounds of Pa to Cm in our tests, with or without rVV10, it missed over 50 measured formation enthalpies by 0.07 to 0.08 eV per atom and 147 volumes by 2.2% on average."}, "notes": ["A learned potential took the relaxation's first steps, and DFT finished it. No distortion of lower symmetry was looked for, except any that an order of spins or orbitals brings, so the crystal may be unstable against one.", "The values with spin–orbit coupling rest on a further run, with no atom moved and the spins started along c. All the others leave it out. With Pa to Cm we haven't tested the coupling's effect on the formation energy against measurement, and it can differ much between functionals and between programs.", "The hull is built from a list of measured and predicted phases of these elements, in the same method. Most of those were relaxed by a learned potential and then loosely by DFT, which in a few left the potential's cell as it was.", "In our tests the cohesive energies of 22 transition metals missed by 0.4 eV per atom on average, and a compound carries its elements' errors in proportion.", "In our tests the cohesive energies of Th to Cm missed by up to 1 eV per atom.", "The states at the Fermi level are averaged over about 0.1 eV.", "A label such as O1 counts that element's sites, in the structure's order.", "The formation energy is relative to bcc Rb, hcp Sc (ferromagnetic in r²SCAN, unlike the real metal; the moments lower that metal by about 40 meV per Sc atom), α-Np and O₂ molecules.", "Our list of phases has no other structure of this formula, so none was compared.", "A partly filled 5f shell has several states in r²SCAN, and a calculation can end in one that is up to 0.1 eV per atom above the lowest, with another gap and another ranking of the magnetic orders.", "The moments on neptunium are the spins alone, without the orbital moment, which opposes the spin and is usually as large or larger. The real moments on neptunium, and their order, may be quite different, or they may vanish.", "Neptunium has no stable isotope, so this crystal is radioactive.", "r²SCAN can give a metal moments that are too large, or that the real one lacks, and can choose the wrong order."], "caution": "Some of these results are doubtful; see the notes after them.", "values": {"formation_energy_eV_per_atom": -2.913, "energy_above_hull_meV_per_atom": 53, "cohesive_energy_eV_per_atom": 5.84, "band_gap_eV": 0.0, "states_at_fermi_level_per_eV_per_atom": 0.58, "unenhanced_sommerfeld_coefficient_mJ_per_K2_per_mol_of_atoms": 1.36, "density_g_per_cm3": 5.81, "volume_Å3_per_atom": 17.77, "magnetic_order": "ferrimagnetic", "kind_of_order_is_decided_in_this_method": false, "net_moment_μB_per_formula_unit": 0.0, "formation_energy_with_spin_orbit_eV_per_atom": -2.969, "band_gap_with_spin_orbit_eV": 0.0, "states_at_fermi_level_with_spin_orbit_per_eV_per_atom": 0.53, "dimensions_of_bonding": 3, "is_polar": false, "nearest_neighbours_Å": {"Np–O": 1.91, "Sc–O": 2.09, "Rb–O": 3.34}, "neighbours": {"Rb": "18 O at 3.34 to 3.99 Å", "Sc": "6 O at 2.09 Å [ScO₆ octahedron]", "Np": "6 O (2 at 1.91 and 4 at 2.10 Å) [NpO₆ octahedron]", "O1": "2 Np at 2.10 Å (138° apart) and 3 Rb (1 at 3.34, 1 at 3.70 and 1 at 3.89 Å)", "O2": "1 Np at 1.91 Å, 1 Sc at 2.09 Å and 1 Rb at 3.36 Å"}, "shortest_distances_of_other_pairs_Å": {"Sc–Np": 3.76, "Np–Np": 3.93}, "lowest_mixture_of_other_formulas": [{"formula": "Rb2Np2O7", "space_group": "Imma", "share_of_atoms": 0.611, "formation_energy_eV_per_atom": -2.879, "structure_is_by_analogy": true}, {"formula": "Sc2NpO6", "space_group": "P4_2/mnm", "share_of_atoms": 0.25, "formation_energy_eV_per_atom": -3.502, "structure_is_from": "Alexandria"}, {"formula": "NpO3", "space_group": "I4/mcm", "share_of_atoms": 0.111, "formation_energy_eV_per_atom": -2.971, "structure_is_by_analogy": true}, {"formula": "O2", "space_group": "C2/m", "share_of_atoms": 0.028, "formation_energy_eV_per_atom": -0.028, "structure_is_from": "the Materials Project"}], "energy_above_that_mixture_meV_per_atom": 53}, "structure": {"cell": {"a": 7.854, "c": 17.961}, "sites": [["Rb", "6c", 0, 0, 0.3731], ["Sc", "3a", 0, 0, 0], ["Np", "9d", 0.5, 0, 0.5], ["O", "18h", 0.1285, 0.8715, 0.1913], ["O", "18h", 0.1281, 0.8719, 0.9359]], "relaxed_in": "r²SCAN", "before_relaxation": {"source": "a calculated one from the Alexandria database", "space_group": "R-3m", "cell": {"a": 7.904, "c": 18.22}, "sites": [["Rb", "6c", 0, 0, 0.3738], ["Sc", "3a", 0, 0, 0], ["Np", "9d", 0.5, 0, 0.5], ["O", "18h", 0.1285, 0.8715, 0.1903], ["O", "18h", 0.1284, 0.8716, 0.9358]]}}, "notes_on_the_results": {"notes": ["Through its 6 O, Sc shares corners with 6 Np. Through its 6 O, Np shares corners with 2 Sc and 4 Np (Np–O–Np 138°). That count leaves out Rb.", "The magnetic order is undecided, since the lowest states are too close to rank with confidence.", "The pattern of the opposed spins is in doubt, since the order that was lowest in rougher runs seems to lack a change of structure by which the ground state gained.", "In its magnetic order, a distortion strains the crystal by up to 0.3% and shifts atoms by up to 0.05 Å, which is averaged out in the structure that is given. Before that averaging, 2/3 of Np has 6 O (2 at 1.91, 2 at 2.07 and 2 at 2.10 Å) and 1/3 has 6 O (2 at 1.91 and 4 at 2.14 Å).", "Any gap is under 0.05 eV. Its Fermi level lies about 0.2 eV above a gap of about 0.5 eV, with 2 electrons between them for every 18 atoms, and less than 0.1 eV below a gap of about 1.1 eV, with 1 hole between them for every 18 atoms. r²SCAN puts the filled 5f levels of neptunium too high and the empty ones too low, which can close a gap, and then makes its magnetic order unreliable. Such salts are usually insulators, so the real crystal may well have a gap."]}, "run_times": {"relaxation_and_ground_state": ["The learned potential PET-OMat, first guess at the structure, which DFT may not use (18 atoms): 9 s on 4 vCPUs (AMD EPYC).", "r²SCAN single point, 3 runs (18 atoms): from 39 s (108 k-points, light settings) to 84 s (98 k-points, spin-polarised, light settings) on 4 vCPUs (Intel Xeon), summing to 2.9 min.", "r²SCAN single point, 18 runs (spin-polarised): from 13 s (18 atoms, 3×3×3 k-mesh) to 13 min (36 atoms, 54 k-points, light settings) on 16 vCPUs, summing to 43 min.", "r²SCAN relaxation, 3 runs (18 atoms, spin-polarised): from 95 s (5×5×5 k-mesh, 7 steps) to 7.8 min (5×5×5 k-mesh, 11 steps) on 16 vCPUs (Intel Xeon), summing to 16 min.", "r²SCAN single point with band energies, 2 runs (18 atoms, 400 k-points, spin-polarised): 82 s (bands at 228 k-points) and 4.7 min (bands at 40 k-points) on 16 vCPUs.", "r²SCAN single point with density of states (18 atoms, 60 k-points, 480-point k-mesh for the density of states, spin-polarised): 69 s on 16 vCPUs (Intel Xeon).", "r²SCAN+SOC single point with density of states (18 atoms, 60 k-points, 480-point k-mesh for the density of states): 9.8 min on 16 vCPUs (Intel Xeon).", "Together these used 20 vCPU-hours."]}}